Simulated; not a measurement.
{"formula": "Ca3PdPt8", "space_group": "R3m", "property": "electric field gradients and quadrupole couplings", "method": {"name": "r²SCAN", "program": "dft", "known_error": "These runs use's own PAW data, which differ from the ground state's."}, "notes": ["The gradients are for atoms at rest. Vzz is the tensor's principal value of largest size. A coupling is the size of eQVzz/h, for the isotope's tabulated quadrupole moment Q (Stone, IAEA, INDC(NDS)-0833, 2021). A site's number counts its element's sites in the structure's order.", "Spin–orbit coupling is left out, which can move the gradients at and beside Pt. In our tests it moved some heavy elements' by next to nothing, and Bi's in Bi₂Se₃ by over half."], "caution": "Some of these results are doubtful; see the notes after them.", "values": {"sites": {"Ca1": {"Vzz_1e21_V_per_m2": 0.89, "asymmetry": 0.0, "isotope": "43Ca", "quadrupole_coupling_size_MHz": 0.876, "highest_NQR_line_MHz": 0.188}, "Ca2": {"Vzz_1e21_V_per_m2": 0.23, "asymmetry": 0.0, "isotope": "43Ca", "quadrupole_coupling_size_MHz": 0.223, "highest_NQR_line_MHz": 0.048}, "Ca3": {"Vzz_1e21_V_per_m2": 0.49, "asymmetry": 0.0, "isotope": "43Ca", "quadrupole_coupling_size_MHz": 0.482, "highest_NQR_line_MHz": 0.103}, "Pd": {"Vzz_1e21_V_per_m2": null}, "Pt1": {"Vzz_1e21_V_per_m2": -15.3, "asymmetry": 0.0, "Vzz_axis": "along c"}, "Pt2": {"Vzz_1e21_V_per_m2": -24.5, "asymmetry": 0.0, "Vzz_axis": "along c"}, "Pt3": {"Vzz_1e21_V_per_m2": -22.2, "asymmetry": 0.5, "Vzz_axis": "at 34° to its shortest bond (to Pt)"}, "Pt4": {"Vzz_1e21_V_per_m2": -21.7, "asymmetry": 0.22, "Vzz_axis": "at 34° to its shortest bond (to Pt)"}}}, "structure": {"cell": {"a": 5.355, "c": 26.201}, "sites": [["Ca", "3a", 0, 0, 0], ["Ca", "3a", 0, 0, 0.1298], ["Ca", "3a", 0, 0, 0.5138], ["Pd", "3a", 0, 0, 0.6375], ["Pt", "3a", 0, 0, 0.3175], ["Pt", "3a", 0, 0, 0.8178], ["Pt", "9b", 0.1666, 0.8334, 0.4008], ["Pt", "9b", 0.1671, 0.8329, 0.9013]], "relaxed_in": "r²SCAN", "starting_structure": "a calculated one from the Alexandria database"}, "ground_state": {"method": "r²SCAN", "program": "dft", "energy_above_hull_meV_per_atom": 12, "magnetic_order": "none"}, "notes_on_the_results": {"notes": ["In 10²¹ V/m², Vzz comes out as −0.41 (asymmetry 0.00) at Pd. That isn't given as a value, since it changes much with the k-points.", "By Löwdin's projections in the DFT code, Pt2's d orbitals hold 9.01 electrons, and dxy + dx²−y² − (dxz + dyz)/2 − dz² is +0.21, with z along the axis of Vzz; Pt3's d orbitals hold 9.02 electrons, and dxy + dx²−y² − (dxz + dyz)/2 − dz² is +0.21, with z along the axis of Vzz; Pt4's d orbitals hold 9.01 electrons, and dxy + dx²−y² − (dxz + dyz)/2 − dz² is +0.21, with z along the axis of Vzz. These counts move charge from anions to cations, so they compare only between sites with like neighbours, and to about 0.03 electron. A positive imbalance makes Vzz more positive, but uneven p orbitals, which aren't counted, often outweigh it.", "The gradient at Pt1, Pt2, Pt3 and Pt4 is what is left of large parts that cancel.", "At Ca1, Ca2 and Ca3, a coarser mesh of k-points may change the gradient by up to a quarter, or by 0.04 × 10²¹ V/m² where it is small.", "We haven't compared a gradient at Pt1, Pt2, Pt3 and Pt4 with measurement, so the known error doesn't cover it."]}, "run_times": {"this_property": ["r²SCAN single point with electric field gradients (12 atoms, 864 k-points): 90 s on 4 vCPUs (Intel Xeon).", "r²SCAN single point with electric field gradients on a coarser k-mesh as a check (12 atoms, 500 k-points): 67 s on 4 vCPUs (Intel Xeon).", "r²SCAN single point (12 atoms, 500 k-points): 60 s on 4 vCPUs (AMD EPYC).", "Together these used 14 vCPU-minutes."]}}